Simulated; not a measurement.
{"formula": "Nb3Au", "space_group": "Pm-3n", "property": "sound speeds, the Debye temperature, and rough estimates of the thermal conductivity", "method": {"name": "Christoffel's equation for sound, starting from the crystal as relaxed in optB88-vdW", "program": "VASP 6.6.1", "run_in": "optB88-vdW", "by_quantity": ["Debye temperature, longitudinal speed of sound, transverse speed of sound: optB88-vdW, from the elastic constants"], "in_general": "The elastic constants, from strained cells in the ground state's own method, give the speeds and the Debye temperature. Cahill's model gives the conductivity of a glass, and Slack's formula a rough one for the crystal, with no scattering calculated and the anharmonicity guessed from Poisson's ratio. In our test on 51 measured crystals, with r²SCAN's elastic constants, Slack's was typically off by a factor of 2.6, either way. The ground state's own program gives the stresses. Our own scripts fit the elastic constants to them, and apply the published formulas."}, "structure": {"cell": {"a": 5.233}, "sites": [["Nb", "6c", 0.25, 0, 0.5], ["Au", "2a", 0, 0, 0]], "relaxed_in": "optB88-vdW", "starting_structure": "a measured one from the Crystallography Open Database"}, "values": {"longitudinal_sound_speed_of_a_polycrystal_in_km/s": 4.87, "shear_sound_speed_of_a_polycrystal_in_km/s": 2.28, "Debye_mean_of_the_sound_speeds_in_km/s": 2.48, "highest_sound_speed_in_any_direction_in_km/s": 5.56, "lowest_sound_speed_in_any_direction_in_km/s": 1.76, "acoustic_impedance_of_a_polycrystal_in_MRayl": 53.7, "Debye_temperature_from_the_elastic_constants_in_K": 282, "least_lattice_thermal_conductivity_at_300_K_by_Cahill's_model_in_W/(m_K)": 0.7, "lattice_thermal_conductivity_at_300_K_by_Slack's_formula_in_W/(m_K)": null}, "notes_on_the_results": {"notes": ["Sound, from the elastic constants by VASP's optB88-vdW: in a polycrystal 4.87 km/s lengthwise and 2.28 in shear, from a bulk modulus of 185 GPa, a shear modulus of 57.2 GPa and a density of 11.02 g/cm³. Its acoustic impedance is 53.7 MRayl.", "The three waves' speeds in km/s are 5.56, 1.76 and 1.76 along a. Over all directions they range from 1.76 to 5.56.", "Debye temperature: 282 K, from a mean speed of 2.48 km/s, which is over the single crystal's directions and weights the slowest waves most.", "Cahill's model gives 0.70 W/(m K) at 300 K for the conductivity that its lattice would have as a glass, which is roughly the least that it could have.", "In optB88-vdW it is a metal, whose electrons carry and scatter heat, so Slack's estimate is left out."]}, "run_times": {"this_calculation": ["The learned potential PET-OMat, finite-difference Hessian to precondition DFT's relaxation, 2 runs (8 atoms): 14 to 15 s each on 4 vCPUs (AMD EPYC).", "VASP, optB88-vdW relaxation in a fixed cell for the elastic constants, 2 runs (8 atoms, 13×13×13 k-mesh, 4 steps): 26 min each on 16 vCPUs (Intel Xeon).", "Together these used 14 vCPU-hours."]}}